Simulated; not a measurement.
{"formula": "Ti2MoSi2", "space_group": "P4/mbm", "property": "orbital make-up of the electronic states", "method": {"name": "r²SCAN, with Löwdin's projections of the states", "program": "our DFT code", "known_error": "In our tests on 61 crystals, our DFT code and VASP agreed within 0.05 eV on a centre and 1 point on a share nine times in ten, but another choice of orbitals often changes a share by 10 to 60% of itself, and typically moves a centre by 0.1 eV, or by 0.3 for an early metal's d and 0.7 for a metal's p."}, "notes": ["Our DFT code projects the states on free atoms' orbitals, made orthogonal by Löwdin's method, and our own script averages over energy, so counts and shares are approximate.", "A shell's centre is the mean energy of the middle 80% of its filled states, over all its element's atoms, and its marks are the means around their 10% and 90% points. Its count includes its share of the bonds, so a formally empty shell has one too.", "Energies are from the Fermi level, and states are counted down to −17 eV. A shell may have gaps between its marks, so its centre is a mean and needn't be a level. Weight in a distant band can pull a mark far out, and the centre too.", "Densities of states are of both spins, and are converged to about 5%, except beside narrow peaks and in dips. Those at the Fermi level are averaged over about 0.1 eV, so beside a steep edge they take in its tail.", "The rest of the states lies in shells that aren't named, such as most elements' outer s, or in no orbital, as between the atoms. Most metals' empty p shells aren't projected on, so their neighbours' counts and shares take in part of that weight."], "structure": {"cell": {"a": 6.514, "c": 3.474}, "sites": [["Ti", "4g", 0.1722, 0.6722, 0], ["Mo", "2b", 0, 0, 0.5], ["Si", "4h", 0.3716, 0.8716, 0.5]], "relaxed_in": "r²SCAN", "starting_structure": "a calculated one from the Alexandria database"}, "values": {"filled_shells": {"Ti 3d": {"electrons_per_atom": 3.0, "centre_eV": -2.21, "lower_mark_eV": -5.5, "upper_mark_eV": -0.6}, "Mo 4d": {"electrons_per_atom": 5.4, "centre_eV": -2.26, "lower_mark_eV": -5.1, "upper_mark_eV": -0.8}, "Si 3p": {"electrons_per_atom": 3.0, "centre_eV": -3.78, "lower_mark_eV": -6.9, "upper_mark_eV": -1.8}}, "states_at_the_fermi_level_per_eV_per_atom": 0.33, "mean_states_per_eV_per_atom_in_ranges_from_the_fermi_level": {"−1.5 to 0 eV": 0.55, "−0.3 to 0 eV": 0.35, "0 to 0.3 eV": 0.5, "0 to 1.5 eV": 0.68}, "shares_at_the_fermi_level_percent": {"Ti 3d": 56, "Mo 4d": 30, "Si 3p": 9, "the rest": 5}, "states_at_the_fermi_level_per_eV_per_atom_of_its_element": {"Ti 3d": 0.45, "Mo 4d": 0.49, "Si 3p": 0.073}}, "ground_state": {"method": "r²SCAN", "program": "our DFT code", "energy_above_hull_meV_per_atom": 0, "magnetic_order": "none"}, "notes_on_the_results": {"notes": ["Within 1.5 eV of the Fermi level the density of states, per eV and atom and averaged over about 0.1 eV, is highest (0.83) at −1.40 eV. Within 1.5 eV of the Fermi level it is lowest (0.30) at −0.05 eV."]}, "run_times": {"this_property": ["Our DFT code, r²SCAN single point with density of states (10 atoms, 360 k-points, 1,900-point k-mesh for the density of states): 13 s on 16 vCPUs (AMD EPYC)."]}}